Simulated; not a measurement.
{"formula": "Sr3Mg5Zn6", "space_group": "Immm", "property": "orbital make-up of the electronic states", "method": {"name": "r²SCAN, with Löwdin's projections of the states", "program": "our DFT code", "known_error": "In our tests on 61 crystals, our DFT code and VASP agreed within 0.05 eV on a centre and 1 point on a share nine times in ten, but another choice of orbitals often changes a share by 10 to 60% of itself, and typically moves a centre by 0.1 eV, or by 0.3 for an early metal's d and 0.7 for a metal's p."}, "notes": ["Our DFT code projects the states on free atoms' orbitals, made orthogonal by Löwdin's method, and our own script averages over energy, so counts and shares are approximate.", "A shell's centre is the mean energy of the middle 80% of its filled states, over all its element's atoms, and its marks are the means around their 10% and 90% points. Its count includes its share of the bonds, so a formally empty shell has one too.", "In our tests against measurement (in arXiv:1505.05245 and arXiv:2007.11150), r²SCAN put the d states of Zn and Cd 1.6 to 3.2 eV too high.", "Energies are from the Fermi level, and states are counted down to −17 eV. A shell may have gaps between its marks, so its centre is a mean and needn't be a level. Weight in a distant band can pull a mark far out, and the centre too.", "Densities of states are of both spins, and are converged to about 5%, except beside narrow peaks and in dips. Those at the Fermi level are averaged over about 0.1 eV, so beside a steep edge they take in its tail.", "The empty d shell of Sr is projected on for the shares, and not for the counts.", "The d shell of Sr is wide enough to take in part of the neighbours' states, so its weight at the Fermi level can be too high."], "caution": "Some of these results are doubtful; see the notes after them.", "structure": {"cell": {"a": 4.485, "b": 10.862, "c": 13.641}, "sites": [["Sr", "2a", 0, 0, 0], ["Sr", "4i", 0, 0, 0.3135], ["Mg", "2d", 0.5, 0, 0.5], ["Mg", "8l", 0, 0.327, 0.3173], ["Zn", "4h", 0, 0.2079, 0.5], ["Zn", "8l", 0, 0.2836, 0.1015]], "relaxed_in": "r²SCAN", "starting_structure": "a calculated one from the Alexandria database"}, "values": {"filled_shells": {"Zn 3d": {"electrons_per_atom": 10.0, "centre_eV": -7.39, "lower_mark_eV": -7.8, "upper_mark_eV": -7.1}}, "states_at_the_fermi_level_per_eV_per_atom": 0.43, "mean_states_per_eV_per_atom_in_ranges_from_the_fermi_level": {"−1.5 to 0 eV": 0.46, "−0.3 to 0 eV": 0.48, "0 to 0.3 eV": 0.44, "0 to 1.5 eV": 0.44}, "shares_at_the_fermi_level_percent": {"Sr 4d": 45, "Zn 3d": 1, "the rest": 54}, "states_at_the_fermi_level_per_eV_per_atom_of_its_element": {"Sr 4d": 0.9, "Zn 3d": 0.006}}, "ground_state": {"method": "r²SCAN", "program": "our DFT code", "energy_above_hull_meV_per_atom": 25, "magnetic_order": "none"}, "notes_on_the_results": {"notes": ["Within 1.5 eV of the Fermi level the density of states, per eV and atom and averaged over about 0.1 eV, is highest (0.57) at −0.60 eV. Within 1.5 eV of the Fermi level it is lowest (0.34) at −1.30 eV.", "The rest of the states lies in shells that aren't named, such as most elements' outer s, or in no orbital, as between the atoms. At the Fermi level it is so large that the named shells are a poor description. Most metals' empty p shells aren't projected on, so their neighbours' counts and shares take in part of that weight."]}, "run_times": {"this_property": ["Our DFT code, r²SCAN single point with density of states, 2 runs (14 atoms, 9×9×9 k-mesh, 16×16×16 k-mesh for the density of states): 1.9 to 2.0 min each on 16 vCPUs (AMD EPYC).", "Of these, the runs added for the analysis of the shells (methods run: r²SCAN) used 32 vCPU-minutes.", "Of these, the runs added for the analysis of the Fermi level (methods run: r²SCAN) used 31 vCPU-minutes.", "A calculation may also rest on runs that weren't added for it."]}}